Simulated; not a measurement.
{"title": "Mg dissolved in TiSi₂", "series": ["Guests in TiSi₂, between the sites", "Guests in TiSi₂, on the Si site", "Guests in TiSi₂, on the Ti site", "Mg in silicides, between the sites", "Mg in silicides, on a metal's site", "Mg in silicides, on a non-metal's site"], "method": "Plane-wave PAW DFT in our DFT code, in a neutral periodic cell of the ideal crystal, of fixed size, at 0 K, with no zero-point energy or spin–orbit coupling. The learned potential PET-OMat-S 1.0 proposed starting structures, and gives none of the values. r²SCAN relaxed them with quicker settings: a 2×2×2 k-mesh, a smearing of 0.2 eV, coarser grids, larger cores for a host's late metals, and plane waves that fade out around 390 eV. r²SCAN's energies are single points at those structures, on a 6×6×5 mesh (interpolated from a coarser one) with that cutoff at 390 eV and a search for lower electronic and magnetic states, and are extrapolated from a smearing of 0.1 eV to none. PBEsol, RPBE and optB86b-vdW gave single points on the coarse mesh, with spin only where r²SCAN has moments and with those structures stretched to each one's own lattice, and take r²SCAN's correction for the mesh. As a second code, VASP repeated r²SCAN's single points on the coarse mesh, at 600 eV and with its own PAW datasets, and takes the same correction. It's left out where its run seems to have lost the guest's moment, or didn't converge.", "definitions": "A solution energy is that of putting one guest atom in the crystal, and is positive where that costs energy. The guest comes from hexagonal close-packed Mg. A removed host atom goes to a reservoir at either of two limits. Each is where the host meets that pure element (hexagonal close-packed Ti; diamond-cubic Si) or, if that comes first, where the other element's vacancies cost nothing. Each method has its own limits, which are named as in r²SCAN. These are outer bounds, which ignore antisites, the host's other compounds and any that the guest would form. A relaxation volume is by how much the defect would swell the crystal at a fixed shape (which the bulk modulus also assumes), from the cell's pressure. The strain energy is roughly what that swelling would take off the solution energy, and hasn't been taken off. A route's highest saddle includes the making of any vacancy, and so is its activation energy in equilibrium, along its easiest direction. Routes and sites that aren't listed aren't compared, and may be lower.", "known_errors": "These solution energies haven't been checked against measurements. Interstitials' barriers in compounds haven't been checked against measurements. In compounds, activation energies were on average 51% off the measured ones, and 9 of 10 were too high. That misses our mark for the values. In tests, a final mesh 1.6 times as dense moved 9 solution energies by 0.03 eV on average (0.9% of their size, and 0.06 eV at most). Cells of twice the size moved 15 solution energies by 0.05 eV on average (1.4% of their size, and 0.19 eV at most). VASP in our DFT code's place moved 9 solution energies by 0.01 eV on average (0.3% of their size, and 0.03 eV at most).", "host": {"name": "TiSi₂", "structure": "the C54 phase", "space_group": "Fddd (70)", "r²SCAN lattice constants, Å": [4.779, 8.227, 8.523], "r²SCAN bulk modulus, GPa": 151, "supercell": "96 sites, at least 11.85 Å from their images", "formation energy, eV per atom": {"r²SCAN": -0.53, "PBEsol": -0.67, "RPBE": -0.52, "optB86b-vdW": -0.55, "r²SCAN in VASP": -0.52}, "r²SCAN mean Bader charges, e": {"Ti": 1.25, "Si": -0.62}, "r²SCAN chemical potentials, in eV from the pure elements'": {"Ti-rich": {"Ti": 0.0, "Si": -0.79}, "Si-rich": {"Ti": -1.59, "Si": 0.0}}}, "sites": {"on the Ti site": {"solution energy, eV": {"against pure Ti": {"r²SCAN": 3.1, "PBEsol": 3.07, "RPBE": 2.88, "optB86b-vdW": 2.91, "r²SCAN in VASP": 3.08}, "Ti-rich": {"r²SCAN": 3.1, "PBEsol": 3.07, "RPBE": 2.88, "optB86b-vdW": 2.91, "r²SCAN in VASP": 3.08}, "Si-rich": {"r²SCAN": 1.51, "PBEsol": 1.06, "RPBE": 1.33, "optB86b-vdW": 1.26, "r²SCAN in VASP": 1.51}}, "agreement": "r²SCAN, PBEsol, RPBE and optB86b-vdW put its value against pure Ti from 2.88 to 3.10 eV, a spread of 7% of r²SCAN's value.", "in r²SCAN": {"guest's nearest atoms' distances, Å": {"Si": [2.64, 2.64, 2.64, 2.64, 2.84, 2.84, 2.84, 2.84, 2.89, 2.89], "Ti": [3.2, 3.2, 3.2, 3.2]}, "guest's Bader charge, e": 1.62, "guest's Bader volume, Å³": 5.1, "guest's moment, μB": 0.0, "relaxation volume, Å³": 6.0, "those distances in the perfect crystal, Å": {"Si": [2.55, 2.55, 2.55, 2.55, 2.74, 2.74, 2.74, 2.74, 2.78, 2.78], "Ti": [3.19, 3.19, 3.19, 3.19]}, "guest's distance from the site, Å": 0.0, "largest move of a host atom, Å": 0.11, "strain energy of the fixed cell, eV": 0.01, "atoms around the guest (x y z from it, Å)": "Si 1.22 0.77 -2.21; Si -1.22 -0.77 -2.21; Si -1.22 0.77 2.21; Si 1.22 -0.77 2.21; Si -2.47 1.40 -0.03; Si 2.47 -1.40 -0.03; Si -2.47 -1.40 0.03; Si 2.48 1.40 0.03; Si 0.00 -2.89 0.00; Si 0.00 2.89 0.00; Ti -1.18 2.06 -2.14; Ti 1.18 -2.07 -2.14; Ti 1.18 2.07 2.14; Ti -1.18 -2.07 2.14"}}, "on the Si site": {"solution energy, eV": {"against pure Si": {"r²SCAN": 1.6, "PBEsol": 1.9, "RPBE": 1.55, "optB86b-vdW": 1.56, "r²SCAN in VASP": 1.57}, "Ti-rich": {"r²SCAN": 0.81, "PBEsol": 0.9, "RPBE": 0.77, "optB86b-vdW": 0.74, "r²SCAN in VASP": 0.78}, "Si-rich": {"r²SCAN": 1.6, "PBEsol": 1.9, "RPBE": 1.55, "optB86b-vdW": 1.56, "r²SCAN in VASP": 1.57}}, "agreement": "r²SCAN, PBEsol, RPBE and optB86b-vdW put its value against pure Si from 1.55 to 1.90 eV, a spread of 22% of r²SCAN's value.", "in r²SCAN": {"guest's nearest atoms' distances, Å": {"Si": [2.61, 2.61, 2.74, 2.74, 2.75, 3.12, 3.12, 3.12, 3.12], "Ti": [2.65, 2.66, 2.82, 2.82, 2.85]}, "guest's Bader charge, e": 1.53, "guest's Bader volume, Å³": 5.2, "guest's moment, μB": 0.0, "relaxation volume, Å³": 8.3, "those distances in the perfect crystal, Å": {"Si": [2.52, 2.52, 2.67, 2.79, 2.79, 3.19, 3.19, 3.19, 3.19], "Ti": [2.55, 2.55, 2.74, 2.74, 2.78]}, "guest's distance from the site, Å": 0.02, "largest move of a host atom, Å": 0.11, "strain energy of the fixed cell, eV": 0.02, "atoms around the guest (x y z from it, Å)": "Si 1.24 0.67 -2.19; Si -1.24 0.67 2.20; Ti -1.24 -0.73 -2.23; Ti 1.24 -0.73 2.23; Si -2.36 -1.39 -0.02; Si 2.36 -1.39 0.03; Si 0.00 2.75 0.00; Ti 2.45 1.40 -0.01; Ti -2.45 1.40 0.01; Ti 0.00 -2.85 0.00; Si -1.15 2.00 -2.09; Si 1.16 -1.99 -2.10; Si -1.16 -1.99 2.10; Si 1.16 2.00 2.10"}}, "added, as an interstitial": {"solution energy, eV": {"r²SCAN": 3.63, "PBEsol": 3.95, "RPBE": 3.6, "optB86b-vdW": 3.59, "r²SCAN in VASP": 3.59}, "agreement": "r²SCAN, PBEsol, RPBE and optB86b-vdW put it from 3.59 to 3.95 eV, a spread of 10% of r²SCAN's value.", "in r²SCAN": {"form": "The guest is on a site of Si, 0.17 Å from its centre. Empty or shared site: Si (3.3 Å from the guest). An atom of Si (2.5 Å from the guest) lies off the sites, 2.24 Å from an atom of Si. An atom of Si (4.1 Å from the guest) lies off the sites, 2.21 Å from an atom of Si.", "guest's nearest atoms' distances, Å": {"Si": [2.54, 2.59, 2.69, 2.72, 2.77, 2.98, 3.07, 3.11, 3.16], "Ti": [2.58, 2.69, 2.76, 2.88, 2.88]}, "guest's moment, μB": 0.0, "relaxation volume, Å³": 25.9, "atoms around the guest (x y z from it, Å)": "Si -0.40 1.83 1.71; Ti 1.24 -0.61 -2.17; Si -1.26 0.82 -2.11; Si 2.36 -1.28 0.03; Ti -1.25 -0.61 2.30; Si -2.39 -1.30 0.10; Ti -0.02 -2.76 0.07; Si 1.41 0.61 2.31; Ti 2.44 1.53 0.08; Ti -2.45 1.51 0.14; Si -1.16 -1.85 -2.03; Si 0.15 3.06 -0.11; Si 1.15 -1.92 2.16; Si 1.18 2.08 -2.07", "strain energy of the fixed cell, eV": 0.24}}}, "compared": {"Ti-rich": {"lowest of these sites": {"r²SCAN": "Si site", "PBEsol": "Si site", "RPBE": "Si site", "optB86b-vdW": "Si site", "r²SCAN in VASP": "Si site"}, "each route's highest saddle over the guest on its lowest site, eV": {"as an interstitial": {"r²SCAN": 3.49, "PBEsol": 3.64, "RPBE": 3.42, "optB86b-vdW": 3.44, "r²SCAN in VASP": 3.48}, "by Si vacancies": {"r²SCAN": 2.33, "PBEsol": 2.57, "RPBE": 2.17, "optB86b-vdW": 2.31, "r²SCAN in VASP": 2.32}}, "lowest of these routes": {"r²SCAN": "by Si vacancies", "PBEsol": "by Si vacancies", "RPBE": "by Si vacancies", "optB86b-vdW": "by Si vacancies", "r²SCAN in VASP": "by Si vacancies"}}, "Si-rich": {"lowest of these sites": {"r²SCAN": "Ti site", "PBEsol": "Ti site", "RPBE": "Ti site", "optB86b-vdW": "Ti site", "r²SCAN in VASP": "Ti site"}, "each route's highest saddle over the guest on its lowest site, eV": {"as an interstitial": {"r²SCAN": 2.79, "PBEsol": 3.48, "RPBE": 2.86, "optB86b-vdW": 2.92, "r²SCAN in VASP": 2.75}, "by Si vacancies": {"r²SCAN": 3.21, "PBEsol": 4.42, "RPBE": 3.16, "optB86b-vdW": 3.44, "r²SCAN in VASP": 3.16}}, "lowest of these routes": {"r²SCAN": "as an interstitial", "PBEsol": "as an interstitial", "RPBE": "as an interstitial", "optB86b-vdW": "as an interstitial", "r²SCAN in VASP": "as an interstitial"}}}, "run_times": ["r²SCAN relaxation of the perfect supercell, in our DFT code (96 atoms): 31 s on 16 vCPUs (AMD EPYC).", "r²SCAN single points at the full cutoff, on the fine mesh with a search for lower electronic states, and on the coarse mesh, in our DFT code, 10 runs (96 to 97 atoms): 334 to 1,596 s each on 16 vCPUs (AMD EPYC, Intel Xeon).", "single points in PBEsol, RPBE, optB86b-vdW, in our DFT code, 3 runs (96 atoms): 50 to 193 s each on 8 vCPUs (AMD EPYC, Intel Xeon).", "relaxations of a reference crystal or molecule in each functional, in our DFT code, 8 runs (2 to 8 atoms): 5 to 85 s each on 8 vCPUs (AMD EPYC).", "a search for single sites' forms with the learned potential PET-OMat-S 1.0, which only proposes structures, 2 runs (96 atoms): 37 to 52 s each on 4 vCPUs (AMD EPYC, Intel Xeon).", "r²SCAN relaxations of one site, in our DFT code, 2 runs (96 atoms): 31 to 57 s each on 8 vCPUs (AMD EPYC).", "a search for forms and paths with the learned potential PET-OMat-S 1.0, which only proposes structures, 2 runs (97 atoms): 798 to 881 s each on 8 vCPUs (AMD EPYC, Intel Xeon).", "a stretch of the search for the lowest path, which is many r²SCAN relaxations and elastic bands, in our DFT code, 3 runs (97 atoms): 731 to 2,805 s each on 16 vCPUs (AMD EPYC, Intel Xeon).", "r²SCAN single points at the full cutoff, on the fine mesh with a search for lower electronic states, and on the coarse mesh, in our DFT code (97 atoms): 25 s on one H100.", "single points in PBEsol, RPBE, optB86b-vdW, in our DFT code (97 atoms): 42 s on one H100."]}